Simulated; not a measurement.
{"formula": "C8H16N2O2", "space_group": "P2_1/c", "property": "orbital make-up of the electronic states", "method": {"name": "r²SCAN+rVV10, with Löwdin's projections of the states", "program": "our DFT code", "known_error": "In our tests on 61 crystals, our DFT code and VASP agreed within 0.05 eV on a centre and 1 point on a share nine times in ten, but another choice of orbitals often changes a share by 10 to 60% of itself, and typically moves a centre by 0.1 eV, or by 0.3 for an early metal's d and 0.7 for a metal's p."}, "notes": ["Our DFT code projects the states on free atoms' orbitals, made orthogonal by Löwdin's method, and our own script averages over energy, so counts and shares are approximate.", "A shell's centre is the mean energy of the middle 80% of its filled states, over all its element's atoms, and its marks are the means around their 10% and 90% points. Its count includes its share of the bonds, so a formally empty shell has one too.", "Energies are from the valence-band top, and states are counted down to −12 eV. A shell may have gaps between its marks, so its centre is a mean and needn't be a level. Weight in a distant band can pull a mark far out, and the centre too.", "The shares of the highest filled and the lowest empty state are means over any states that are degenerate with them. Those within 0.3 eV can differ, since a flatter band nearby can outweigh that state.", "The rest of the states lies in shells that aren't named, such as most elements' outer s, or in no orbital, as between the atoms.", "The remaining notes are on the crystal's structure and ground state.", "In a crystal of molecules, the gap in r²SCAN+rVV10 was typically 35 to 45% narrower than by G₀W₀ in our tests."], "caution": "Some of these results are doubtful; see the notes after them.", "values": {"filled_shells": {"C 2p": {"electrons_per_atom": 2.8, "centre_eV": -4.56, "lower_mark_eV": -8.0, "upper_mark_eV": -2.5}, "H 1s": {"electrons_per_atom": 0.6, "centre_eV": -4.83, "lower_mark_eV": -9.6, "upper_mark_eV": -2.7}, "O 2p": {"electrons_per_atom": 4.7, "centre_eV": -3.15, "lower_mark_eV": -7.0, "upper_mark_eV": -0.6}, "N 2p": {"electrons_per_atom": 3.6, "centre_eV": -6.34, "lower_mark_eV": -11.3, "upper_mark_eV": -0.2}}, "shares_within_0.3_eV_of_the_valence_band_top_percent": {"N 2p": 58, "O 2p": 30, "C 2p": 9, "the rest": 2}, "shares_within_0.3_eV_of_the_conduction_band_bottom_percent": {"C 2p": 59, "O 2p": 21, "N 2p": 8, "H 1s": 4, "the rest": 8}, "shares_of_the_highest_filled_state_percent": {"N 2p": 60, "O 2p": 31, "C 2p": 7, "the rest": 2}, "shares_of_the_lowest_empty_state_percent": {"C 2p": 57, "O 2p": 20, "N 2p": 7, "H 1s": 5, "the rest": 10}}, "structure": {"cell": {"a": 4.709, "b": 10.693, "c": 10.329, "beta": 114.34}, "sites": [["C", "4e", 0.0218, 0.1171, 0.3816], ["C", "4e", 0.0863, 0.6664, 0.7168], ["C", "4e", 0.2083, 0.6998, 0.2318], ["C", "4e", 0.2581, 0.6452, 0.3768], ["H", "4e", 0.0471, 0.6263, 0.6137], ["H", "4e", 0.1339, 0.1635, 0.7714], ["H", "4e", 0.0348, 0.639, 0.3855], ["H", "4e", 0.2545, 0.6079, 0.7995], ["H", "4e", 0.3206, 0.5474, 0.058], ["H", "4e", 0.3589, 0.5516, 0.391], ["H", "4e", 0.4289, 0.6982, 0.2203], ["H", "4e", 0.4135, 0.7056, 0.4617], ["O", "4e", 0.3028, 0.115, 0.4068], ["N", "4e", 0.0973, 0.5408, 0.0504]], "relaxed_in": "r²SCAN+rVV10", "starting_structure": "a measured one from the Crystallography Open Database"}, "ground_state": {"method": "r²SCAN+rVV10", "program": "our DFT code", "energy_above_hull_meV_per_atom": 116, "magnetic_order": "none"}, "notes_on_the_results": {"notes": ["What a shell has below the lowest energy that is counted, as in the 2s bands of N, O and F, is left out, so its count can be short. That limit may run through a band here, so the marks and centres of N 2p may depend on it.", "The remaining notes are on the crystal's structure and ground state.", "Its volume ends 8% smaller than in the measured structure from which it began. The calculation leaves out thermal and zero-point expansion."]}, "run_times": {"this_property": ["Our DFT code, r²SCAN+rVV10 single point with density of states (56 atoms, 54 k-points, 432-point k-mesh for the density of states): 77 s on 16 vCPUs (AMD EPYC)."]}}